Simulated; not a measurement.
{"formula": "MgAl4O7", "space_group": "C2/c", "property": "Seebeck coefficient against doping and temperature", "of": {"carriers": "holes"}, "method": {"name": "Boltzmann equation at a constant relaxation time, on r²SCAN's bands with spin–orbit coupling", "program": "The DFT code and BoltzTraP2 26.3.1"}, "notes": ["BoltzTraP2 interpolated the bands from 158 k-points that symmetry leaves distinct, and misses further points near the edges by about 1 meV.", "Each mass is that of one parabolic band with as many holes and the same conductivity or Seebeck coefficient.", "The values without an axis are for grains of all orientations side by side. In so low a symmetry the axes are the conductivity's principal ones, which are found anew at each doping and temperature.", "While one sign of carrier conducts, the coefficient depends on how the relaxation time changes with energy, and not on its length. The second set of values has scattering in proportion to the density of states, which in doped crystals missed measurements by more, nearly always falling short, and sometimes had the wrong sign.", "Doping only moves the Fermi level in the static crystal's bands, which is crude at 10²¹ per cm³. Phonon drag and polarons are left out, and whether the crystal can be so doped or so heated isn't calculated.", "The remaining notes are on the crystal's structure and ground state.", "The gap in r²SCAN is typically 20 to 30% too narrow, by our tests."], "caution": "Some of these results are doubtful; see the notes after them.", "values": {"net_doping_per_cm3": [1e+18, 1e+19, 1e+20, 1e+21], "seebeck_coefficient_microvolt_per_K": {"300 K": [666, 469, 278, 123], "600 K": [791, 593, 396, 208], "900 K": [847, 649, 451, 257]}, "seebeck_coefficient_with_scattering_by_density_of_states_microvolt_per_K": {"300 K": [570, 372, 180, 16], "600 K": [719, 521, 325, 151], "900 K": [822, 624, 428, 247]}, "seebeck_coefficient_by_axis_microvolt_per_K": {"best conducting": {"300 K": [659, 462, 272, 116], "600 K": [779, 581, 384, 196], "900 K": [846, 647, 450, 262]}, "second": {"300 K": [671, 474, 283, 124], "600 K": [834, 636, 439, 252], "900 K": [871, 673, 474, 271]}, "third": {"300 K": [682, 484, 295, 144], "600 K": [777, 578, 381, 188], "900 K": [817, 618, 420, 223]}}, "conductivity_over_relaxation_time_1e18_per_ohm_m_s": {"300 K": [0.0062, 0.062, 0.58, 3.8], "600 K": [0.0026, 0.026, 0.25, 2.2], "900 K": [0.0018, 0.018, 0.18, 1.6]}, "conductivity_over_relaxation_time_by_axis_1e18_per_ohm_m_s": {"best conducting": {"300 K": [0.011, 0.11, 1.0, 6.4], "600 K": [0.0042, 0.042, 0.41, 3.4], "900 K": [0.0028, 0.028, 0.28, 2.5]}, "second": {"300 K": [0.0042, 0.042, 0.39, 2.7], "600 K": [0.0018, 0.018, 0.18, 1.6], "900 K": [0.0015, 0.015, 0.15, 1.4]}, "third": {"300 K": [0.0034, 0.034, 0.32, 2.3], "600 K": [0.0017, 0.017, 0.17, 1.4], "900 K": [0.0011, 0.011, 0.1, 0.95]}}, "fermi_level_below_the_valence_band_top_eV": {"300 K": [-0.14, -0.08, -0.02, 0.06], "600 K": [-0.36, -0.25, -0.13, 0.0], "900 K": [-0.61, -0.43, -0.25, -0.07]}, "conductivity_mass_in_electron_masses": {"300 K": [4.5, 4.6, 4.9, 7.4], "600 K": [11, 11, 11, 13], "900 K": [16, 16, 16, 17]}, "seebeck_mass_in_electron_masses": {"300 K": [3.8, 3.8, 4.0, 4.7], "600 K": [5.0, 5.0, 5.0, 5.1], "900 K": [5.1, 5.1, 5.2, 5.2]}, "highest_power_factor_over_relaxation_time_1e10_W_per_m_K2_s": {"300 K": 6.3, "600 K": 9.3, "900 K": 11}, "doping_at_that_power_factor_per_cm3": {"300 K": 5e+20, "600 K": 1e+21, "900 K": 1e+21}, "seebeck_coefficient_at_that_power_factor_microvolt_per_K": {"300 K": 162, "600 K": 208, "900 K": 257}, "gap_of_these_bands_eV": 5.12}, "structure": {"cell": {"a": 12.331, "b": 8.648, "c": 5.273, "beta": 105.94}, "sites": [["Mg", "4e", 0, 0.2132, 0.25], ["Al", "8f", 0.1203, 0.4377, 0.7106], ["Al", "8f", 0.1509, 0.0832, 0.8284], ["O", "4e", 0, 0.4599, 0.25], ["O", "8f", 0.1067, 0.2442, 0.6259], ["O", "8f", 0.1078, 0.0786, 0.12], ["O", "8f", 0.1988, 0.4428, 0.0522]], "relaxed_in": "r²SCAN", "starting_structure": "a guess, made by putting other elements into another crystal's structure, and relaxing or resizing it with learned potentials"}, "ground_state": {"method": "r²SCAN", "program": "dft", "energy_above_hull_meV_per_atom": 54, "magnetic_order": "none"}, "notes_on_the_results": {"notes": ["The bands have a gap of 5.12 eV, against a gap of 5.12 eV without spin–orbit coupling.", "Within 0.3 eV of their top, the valence bands have maxima at Γ (one valley), at the zone-boundary point k = (1, 0, 0) (one valley, 0.07 eV lower) and at Γ (one valley, 0.15 eV lower). Here k is in the reciprocal axes of the conventional cell. Valleys with a barrier of under 15 meV between them count as one.", "The highest power factor is sought among the dopings of 10¹⁷ to 10²¹ per cm³ that give the coefficient the carriers' own sign, and leave the Fermi level within 0.5 eV of the gap. At 600 and 900 K it is still rising at one of those limits."], "on_the_method": {"known_error": "In our only tests with gaps over 1 eV in r²SCAN, on three oxides and TiCoSb, whose gaps reach 2.2 eV, it fell short of all 14 measured coefficients, typically by a third."}}, "run_times": {"this_property": ["r²SCAN+SOC single point with band energies, 3 runs (24 atoms, 36 k-points): from 20 s (bands at 44 k-points) to 50 s (bands at 98 k-points) on 16 vCPUs (AMD EPYC), summing to 95 s.", "BoltzTraP2, band interpolation and Boltzmann transport (24 atoms, 13 bands, 158 irreducible k-points): 5 s on 4 vCPUs (Intel Xeon).", "BoltzTraP2, band interpolation and search for valleys (24 atoms, 13 bands, 158 irreducible k-points): 2 s on 4 vCPUs (Intel Xeon).", "Together these used 26 vCPU-minutes."]}}